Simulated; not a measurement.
{"material": "amorphous SiO₂/largely crystalline HfO₂ with an oxide layer of 75% Lu and 25% Rb", "family": "dipole layers between amorphous silica and largely crystalline hafnia", "design": {"dopant": "Rb", "codopant": "Lu", "share": 75}, "added_cations_1e14_per_cm2": {"Lu": 5.44, "Rb": 1.81}, "method": "Learned potentials made this structure. NEP89 quenched the two films, and PET-MAD relaxed them, and then, with every mass set to 25 u, melted the middle of the stack at 5000 K, held it at 3200 K for 4.5 ps, cooled it to 1400 K in 9 ps and then to 100 K, and relaxed it. r²SCAN at 500 eV (PAW, Γ point, dipole correction) then relaxed it for up to 12 steps, towards 0.12 eV/Å. Atoms tagged 0 stayed where the potentials put them, and those tagged 2 moved as one body. The undoped stacks' and crystalline oxides' values were calculated beforehand in the DFT code, with the same PAW files. A threshold shift is the vacuum step of a blank, which is the same stack with a layer of HfO₂, less this stack's.", "check_against_measurements": "This method missed its check: for six elements, differences between mean shifts were 0.32 V off, where 0.25 was allowed and predicting no change gives 0.44. That supports a large change's direction, and not its size. The other quantities are unchecked. No measured shift was compared for Lu. No measured shift was compared for Rb.", "limits": "There is no silicon channel, gate metal or fixed charge, and the layer was put at the interface by hand. The potentials have no explicit long-range electrostatics. PET-MAD's energies favour large dipoles more than r²SCAN's do, so it probably exaggerates differences between layers. The slab's free faces can set its gap. The melt's height is fixed by an assumed volume for each oxide, which the added thickness mostly repeats.", "note": "This is one small glass. Its step scatters from glass to glass by 0.6 to 1.2 V, depending on the layer, so only the mean of many is a prediction. A state's shares are as the DFT code divides it among the atoms, and another division would give other shares.", "zero_of_the_shifts": "The blank only adds HfO₂ to HfO₂, which should shift nothing, yet its vacuum step lies 0.26 ± 0.05 V from that of the stack with no layer, for an unknown cause. So the zero of these shifts is unsure by about that much, and those from the blank were mostly more negative than the measured ones.", "threshold_shift_of_all_cells_V": {"mean": -0.663, "standard_error": 0.092, "cells": 127, "mean_from_the_stack_with_no_layer": -0.401}, "r2SCAN": {"vacuum_step_hafnia_less_silica_eV": 1.342, "slab_gap_eV": 2.89, "highest_filled_state_shares": {"O": 0.94, "Si": 0.0, "Hf": 0.04, "Rb": 0.0, "Lu": 0.02}, "lowest_empty_state_shares": {"O": 0.65, "Si": 0.34, "Hf": 0.0, "Rb": 0.01, "Lu": 0.0}, "threshold_shift_V": -3.164, "largest_force_left_eV_per_angstrom": 0.061, "dopants": {"Lu": {"effective_coordination_number": 4.95, "oxygen_bond_angstrom": 2.163, "share_of_its_oxygens_on_Si": 0.44, "share_of_its_oxygens_on_Hf": 0.64}, "Rb": {"effective_coordination_number": 8.6, "oxygen_bond_angstrom": 2.901, "share_of_its_oxygens_on_Si": 0.72, "share_of_its_oxygens_on_Hf": 0.5}}, "Si_O_Si_bridges": 40, "oxygens_on_one_Si": 15, "O_O_bonds": 0}, "structure_from_the_learned_potentials": {"cell_angstrom": [10.5, 10.5, 29.0], "elements": "O O Si O O O O O O Si Si Si Si O O Si O Si O O O Si Si O O Si O O Si O O O O Si O Si Si O O Si O O O O O O O O Si O O O Si O O O O Si Si Si Si O Si Si O O O O O Si O O Hf O O Hf O Hf Hf O O O Hf Hf O O Hf O Hf O Hf O O O Hf O Hf O O O O O Hf O O O O O O O O O O O O O O O O Hf O O Hf Hf O O O Hf O O Hf Hf O O O Hf O O Hf Hf O Hf Hf Hf Rb O O O Lu Rb O O O O Lu O O Lu Lu Lu O Lu", "tags": "110010010100100011101110111010101001111001101001011001010110000100111010212121212121211122222212111112212222111211112111111211222211222212212122111111111111111111", "positions_angstrom": [[9.575, 2.845, 16.504], [4.296, 8.656, 9.832], [0.344, 5.976, 6.156], [9.718, 9.804, 5.344], [7.116, 2.771, 9.893], [4.152, 6.838, 7.842], [7.251, 0.693, 5.228], [0.95, 5.65, 11.233], [0.529, 8.757, 7.463], [6.88, 0.024, 11.32], [0.458, 9.596, 8.835], [3.5, 6.407, 6.415], [4.948, 4.823, 12.207], [6.832, 5.11, 6.706], [0.654, 3.058, 7.887], [5.507, 4.121, 6.574], [6.698, 10.423, 9.706], [9.698, 10.266, 11.373], [7.459, 5.226, 9.041], [6.113, 8.684, 7.848], [1.862, 2.107, 10.272], [6.271, 4.109, 9.389], [8.239, 8.428, 12.959], [4.323, 5.068, 5.959], [2.747, 7.688, 11.734], [1.972, 1.138, 11.642], [3.347, 5.08, 12.15], [5.189, 3.599, 8.082], [0.637, 2.098, 9.175], [5.562, 2.706, 5.702], [5.382, 3.553, 13.133], [8.28, 10.356, 7.432], [8.403, 0.885, 11.346], [6.818, 10.139, 8.115], [4.544, 0.043, 5.312], [2.162, 6.186, 12.143], [2.698, 1.101, 14.529], [5.976, 0.907, 12.231], [9.716, 9.518, 9.935], [5.759, 1.071, 5.865], [3.595, 9.379, 7.463], [5.656, 6.14, 12.736], [8.692, 3.737, 11.875], [9.48, 6.137, 7.085], [10.228, 3.959, 14.373], [8.721, 3.647, 7.436], [3.735, 7.748, 5.453], [1.678, 8.954, 9.663], [0.486, 8.895, 5.829], [9.748, 2.415, 9.881], [7.597, 8.53, 14.423], [1.92, 6.02, 6.633], [4.563, 8.34, 8.267], [9.566, 9.334, 12.68], [1.916, 9.595, 5.384], [5.319, 4.525, 10.594], [0.292, 7.362, 5.259], [2.916, 8.874, 10.685], [8.467, 2.626, 10.807], [8.717, 0.44, 5.96], [3.476, 9.358, 5.834], [0.119, 4.393, 5.677], [10.071, 3.192, 6.671], [8.851, 3.344, 15.069], [9.642, 1.796, 5.959], [0.574, 0.648, 8.459], [0.453, 0.641, 11.712], [2.372, 1.823, 13.004], [2.166, 2.191, 15.611], [8.234, 5.179, 7.573], [7.24, 9.03, 11.802], [5.866, 0.78, 7.462], [6.517, 5.903, 22.245], [1.279, 2.918, 18.027], [4.768, 7.017, 21.954], [6.876, 8.798, 16.597], [6.516, 4.53, 23.717], [6.222, 1.643, 17.592], [1.27, 3.24, 23.345], [4.569, 2.778, 18.131], [3.019, 4.531, 23.716], [10.445, 7.356, 15.954], [8.269, 8.49, 23.341], [2.931, 1.693, 18.517], [1.271, 9.745, 21.758], [1.156, 0.399, 18.149], [8.292, 4.67, 19.644], [4.662, 5.591, 17.938], [3.017, 5.903, 22.242], [3.018, 9.78, 23.717], [10.018, 0.657, 22.241], [10.018, 4.533, 23.718], [3.018, 2.09, 23.772], [6.518, 7.34, 23.77], [1.21, 9.454, 19.585], [1.27, 4.494, 21.761], [9.978, 7.169, 17.855], [10.105, 5.731, 20.066], [6.313, 6.937, 16.107], [3.392, 8.337, 19.402], [6.555, 5.541, 20.18], [8.266, 4.495, 21.762], [8.269, 3.239, 23.345], [9.831, 8.485, 19.621], [10.018, 2.091, 23.769], [3.017, 7.339, 23.767], [4.768, 1.768, 21.954], [10.018, 7.342, 23.769], [9.855, 3.226, 19.665], [6.411, 8.83, 18.614], [1.311, 5.46, 17.778], [8.267, 9.744, 21.757], [6.11, 2.901, 16.025], [9.989, 0.458, 20.072], [3.197, 7.362, 16.235], [2.98, 0.35, 20.1], [8.268, 7.019, 21.953], [2.876, 5.662, 20.031], [6.516, 0.386, 20.147], [5.988, 1.974, 14.204], [4.561, 0.351, 18.017], [7.056, 3.402, 18.577], [10.047, 1.744, 18.41], [6.518, 0.654, 22.244], [1.292, 8.057, 18.176], [2.818, 3.058, 19.971], [10.018, 9.783, 23.711], [1.269, 8.49, 23.341], [4.768, 9.741, 21.76], [1.27, 1.771, 21.954], [8.227, 9.764, 19.466], [1.242, 4.384, 19.616], [4.769, 4.492, 21.759], [6.519, 2.09, 23.77], [6.519, 9.781, 23.716], [4.769, 8.487, 23.343], [8.433, 5.753, 17.931], [8.268, 1.77, 21.953], [3.018, 0.654, 22.245], [3.019, 6.794, 18.088], [1.268, 7.02, 21.952], [4.811, 9.695, 19.616], [10.017, 5.905, 22.245], [4.769, 3.238, 23.343], [4.423, 1.588, 9.685], [8.229, 0.852, 18.145], [2.967, 10.374, 11.339], [1.466, 6.386, 13.607], [6.516, 4.943, 17.041], [9.748, 0.037, 15.373], [8.656, 8.762, 17.416], [4.304, 1.044, 14.577], [8.6, 6.864, 12.79], [1.981, 10.145, 14.621], [1.71, 8.01, 15.054], [7.881, 4.667, 15.188], [8.102, 2.14, 14.301], [1.059, 3.877, 16.13], [10.009, 5.252, 12.66], [4.69, 4.322, 19.632], [6.549, 0.207, 16.084], [6.999, 6.332, 14.243]]}, "structure_after_r2SCAN": {"cell_angstrom": [10.5, 10.5, 29.0], "elements": "O O Si O O O O O O Si Si Si Si O O Si O Si O O O Si Si O O Si O O Si O O O O Si O Si Si O O Si O O O O O O O O Si O O O Si O O O O Si Si Si Si O Si Si O O O O O Si O O Hf O O Hf O Hf Hf O O O Hf Hf O O Hf O Hf O Hf O O O Hf O Hf O O O O O Hf O O O O O O O O O O O O O O O O Hf O O Hf Hf O O O Hf O O Hf Hf O O O Hf O O Hf Hf O Hf Hf Hf Rb O O O Lu Rb O O O O Lu O O Lu Lu Lu O Lu", "tags": "110010010100100011101110111010101001111001101001011001010110000100111010212121212121211122222212111112212222111211112111111211222211222212212122111111111111111111", "positions_angstrom": [[9.165, 2.728, 16.263], [4.268, 8.668, 9.831], [0.344, 5.976, 6.156], [9.718, 9.804, 5.344], [7.048, 2.708, 9.824], [4.152, 6.838, 7.842], [7.251, 0.693, 5.228], [0.859, 5.66, 11.025], [0.529, 8.757, 7.463], [6.809, -0.078, 11.265], [0.458, 9.596, 8.835], [3.5, 6.407, 6.415], [4.775, 4.634, 12.142], [6.832, 5.11, 6.706], [0.654, 3.058, 7.887], [5.507, 4.121, 6.574], [6.637, 10.443, 9.664], [9.59, 10.16, 11.29], [7.453, 5.202, 9.036], [6.113, 8.684, 7.848], [1.798, 2.137, 10.295], [6.251, 4.088, 9.379], [8.151, 8.343, 12.828], [4.323, 5.068, 5.959], [2.679, 7.656, 11.7], [1.84, 1.115, 11.636], [3.196, 5.016, 12.033], [5.189, 3.599, 8.082], [0.597, 2.095, 9.18], [5.562, 2.706, 5.702], [5.031, 3.243, 12.903], [8.28, 10.356, 7.432], [8.314, 0.817, 11.307], [6.818, 10.139, 8.115], [4.544, 0.043, 5.312], [2.041, 6.144, 12.004], [2.325, 0.98, 14.502], [5.806, 0.649, 12.183], [9.642, 9.442, 9.831], [5.759, 1.071, 5.865], [3.595, 9.379, 7.463], [5.542, 5.891, 12.724], [8.588, 3.694, 11.76], [9.48, 6.137, 7.085], [9.877, 3.871, 14.188], [8.721, 3.647, 7.436], [3.735, 7.748, 5.453], [1.668, 8.957, 9.657], [0.486, 8.895, 5.829], [9.658, 2.34, 9.803], [7.373, 8.518, 14.204], [1.92, 6.02, 6.633], [4.563, 8.34, 8.267], [9.506, 9.241, 12.61], [1.916, 9.595, 5.384], [5.243, 4.478, 10.531], [0.292, 7.362, 5.259], [2.887, 8.882, 10.703], [8.386, 2.539, 10.746], [8.717, 0.44, 5.96], [3.476, 9.358, 5.834], [0.119, 4.393, 5.677], [10.071, 3.192, 6.671], [8.479, 3.233, 14.843], [9.642, 1.796, 5.959], [0.574, 0.648, 8.459], [0.363, 0.532, 11.5], [1.986, 1.821, 13.036], [1.919, 2.035, 15.687], [8.234, 5.179, 7.573], [7.275, 8.919, 11.566], [5.866, 0.78, 7.462], [5.919, 5.864, 21.945], [0.7, 2.866, 17.812], [4.17, 6.978, 21.654], [6.338, 8.738, 16.354], [5.918, 4.491, 23.417], [5.708, 1.544, 17.412], [0.671, 3.2, 23.045], [4.088, 2.684, 17.932], [2.421, 4.492, 23.416], [9.878, 7.187, 15.666], [7.67, 8.451, 23.04], [2.385, 1.641, 18.166], [0.672, 9.706, 21.458], [0.549, 0.345, 17.856], [7.72, 4.627, 19.359], [4.06, 5.484, 17.605], [2.419, 5.864, 21.942], [2.419, 9.741, 23.417], [9.42, 0.618, 21.941], [9.42, 4.494, 23.417], [2.42, 2.05, 23.471], [5.92, 7.3, 23.47], [0.628, 9.417, 19.29], [0.671, 4.455, 21.461], [9.418, 7.07, 17.616], [9.534, 5.711, 19.726], [5.892, 6.876, 15.834], [2.854, 8.268, 19.125], [5.966, 5.497, 19.858], [7.668, 4.456, 21.462], [7.67, 3.2, 23.044], [9.268, 8.425, 19.344], [9.42, 2.052, 23.469], [2.419, 7.3, 23.467], [4.17, 1.729, 21.654], [9.42, 7.303, 23.468], [9.288, 3.187, 19.435], [5.846, 8.796, 18.327], [0.781, 5.397, 17.488], [7.668, 9.705, 21.457], [5.608, 2.792, 15.811], [9.407, 0.392, 19.796], [2.731, 7.376, 16.016], [2.402, 0.296, 19.764], [7.669, 6.98, 21.653], [2.295, 5.623, 19.744], [5.923, 0.375, 19.809], [5.651, 1.693, 14.133], [4.003, 0.261, 17.668], [6.576, 3.314, 18.289], [9.474, 1.708, 18.181], [5.919, 0.615, 21.944], [0.73, 8.015, 17.87], [2.254, 3.002, 19.656], [9.419, 9.744, 23.41], [0.671, 8.451, 23.041], [4.169, 9.702, 21.46], [0.671, 1.732, 21.654], [7.668, 9.696, 19.206], [0.676, 4.324, 19.356], [4.171, 4.453, 21.459], [5.921, 2.05, 23.47], [5.92, 9.742, 23.416], [4.17, 8.448, 23.043], [7.856, 5.693, 17.637], [7.67, 1.731, 21.653], [2.419, 0.615, 21.945], [2.465, 6.741, 17.841], [0.669, 6.98, 21.652], [4.22, 9.66, 19.325], [9.419, 5.866, 21.945], [4.171, 3.199, 23.043], [4.39, 1.615, 9.772], [7.693, 0.762, 17.867], [2.899, 10.385, 11.369], [1.251, 6.287, 13.435], [5.943, 4.828, 16.762], [9.293, -0.046, 15.302], [8.106, 8.665, 17.154], [3.903, 0.8, 14.381], [8.496, 6.792, 12.628], [1.485, 10.1, 14.501], [1.194, 7.953, 14.895], [7.486, 4.508, 15.03], [7.754, 2.022, 14.07], [0.676, 3.797, 15.945], [9.91, 5.218, 12.495], [4.098, 4.274, 19.357], [6.107, 0.173, 15.756], [6.912, 6.286, 14.138]]}, "run_times": ["melt and quench of 2 cells with the learned potential PET-MAD, 64 runs (162 atoms): 2,003 to 5,338 s each on 4 vCPUs (AMD EPYC, Intel Xeon).", "r²SCAN relaxation, 128 runs (162 atoms): 145 to 901 s each on 16 vCPUs (AMD EPYC, Intel Xeon).", "HSE06 single point, 4 runs (162 atoms): 586 to 920 s each on 16 vCPUs (AMD EPYC, Intel Xeon)."]}